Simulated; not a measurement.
{"formula": "V5CAs3", "space_group": "P6_3/mcm", "property": "electric field gradients and quadrupole couplings", "method": {"name": "r²SCAN", "program": "dft", "known_error": "In our tests on 74 crystals, none a known magnet or with a U, 83 quadrupole couplings lay typically 10% from the measured ones, but small ones can be far off, and in four salts with nearly degenerate d orbitals Fe's Mössbauer splittings were mostly 1.6 to 3 times too large."}, "notes": ["The gradients are for atoms at rest. Vzz is the tensor's principal value of largest size. A coupling is the size of eQVzz/h, for the isotope's tabulated quadrupole moment Q (Stone, IAEA, INDC(NDS)-0833, 2021). A site's number counts its element's sites in the structure's order.", "The gradients are those of the magnetic state, whose order, uneven filling of the orbitals or slight distortion can give a site a gradient or an asymmetry that the structure's symmetry forbids. Where it makes a site's atoms differ, the largest is given. An NQR line leaves out the hyperfine field of that order, which would split it.", "The remaining notes are on the crystal's structure and ground state.", "r²SCAN can give a metal moments that are too large, or that the real one lacks, and can choose the wrong order."], "caution": "Some of these results are doubtful; see the notes after them.", "structure": {"cell": {"a": 7.119, "c": 5.237}, "sites": [["V", "4d", "1/3", "2/3", 0], ["V", "6g", 0.2235, 0, 0.25], ["C", "2b", 0, 0, 0], ["As", "6g", 0.5975, 0, 0.25]], "relaxed_in": "r²SCAN", "starting_structure": "a calculated one from the Materials Project"}, "values": {"sites": {"V1": {"Vzz_1e21_V_per_m2": -0.3, "asymmetry": 0.0, "isotope": "51V", "quadrupole_coupling_size_MHz": 0.378, "highest_NQR_line_MHz": 0.081}, "V2": {"Vzz_1e21_V_per_m2": 3.25, "asymmetry": 0.27, "isotope": "51V", "quadrupole_coupling_size_MHz": 4.09, "highest_NQR_line_MHz": 0.869}, "C": {"Vzz_1e21_V_per_m2": -0.06, "asymmetry": 0.0}, "As": {"Vzz_1e21_V_per_m2": 12.5, "asymmetry": 0.64, "Vzz_axis": "along c", "isotope": "75As", "quadrupole_coupling_size_MHz": 93.8, "highest_NQR_line_MHz": 50.0}}}, "ground_state": {"method": "r²SCAN", "program": "dft", "energy_above_hull_meV_per_atom": 134, "magnetic_order": "antiferromagnetic"}, "notes_on_the_results": {"notes": ["By Löwdin's projections, As's p orbital along the axis of Vzz holds 1.19 electrons, and the two across it 1.30 each on average. These counts move charge from anions to cations, so they compare only between sites with like neighbours, and to about 0.03 electron. In our tests an imbalance of under 0.2 electron followed the gradient poorly.", "At V1, V2 and C, a coarser mesh of k-points may change the gradient by up to a quarter, or by 0.04 × 10²¹ V/m² where it is small."]}, "run_times": {"this_property": ["r²SCAN single point with electric field gradients, 2 runs (18 atoms, spin-polarised): 1.8 min (480 k-points) and 3.2 min (900 k-points) on 16 vCPUs (AMD EPYC).", "r²SCAN single point (18 atoms, 480 k-points, spin-polarised): 2.1 min on 16 vCPUs (AMD EPYC).", "Together these used 1.9 vCPU-hours."]}}